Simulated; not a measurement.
{"formula": "Ba2YOsO6", "space_group": "Fm-3m", "property": "altermagnetism and spin splitting", "method": {"name": "r²SCAN", "program": "dft", "known_error": "Its classing of a given order agreed with a second analysis for all 137 antiferromagnets in our tests, so it is as sure as the calculated order and structure."}, "notes": ["These values belong to the calculated collinear order, which may well not be the real one, and another order would have others.", "The values leave out spin–orbit coupling.", "The remaining notes are on the crystal's structure and ground state.", "The magnetic orders were compared without spin–orbit coupling, which is strong on Os, and can change which is lowest.", "r²SCAN can choose the wrong magnetic order, or give one to a crystal that really has none."], "caution": "The crystal's structure or ground state is in some doubt; see the notes after the results.", "structure": {"cell": {"a": 8.372}, "sites": [["Ba", "8c", 0.25, 0.25, 0.25], ["Y", "4a", 0, 0, 0], ["Os", "4b", 0.5, 0.5, 0.5], ["O", "24e", 0.2653, 0, 0]], "relaxed_in": "r²SCAN", "starting_structure": "a calculated one from the Materials Project"}, "values": {"is_altermagnet": false, "largest_spin_moment_within_a_sphere_μB": 1.34}, "measured": ["Measured: ordered moment 1.65 μB (cubic ordered double perovskite, for Os, 3.5 K, magnetic neutron powder diffraction)."], "ground_state": {"method": "r²SCAN", "program": "dft", "energy_above_hull_meV_per_atom": 0, "magnetic_order": "antiferromagnetic"}, "notes_on_the_results": {"notes": ["In the calculated order, spins are opposed in 2/3 of the Os–Os pairs at 5.92 Å and in none at 8.37 Å. The real crystal's pattern can be another.", "It isn't an altermagnet, since a translation takes one spin's atoms to the other's, which makes the two spins' bands the same at every k-point. None of the orders that were searched is one.", "The remaining notes are on the crystal's structure and ground state.", "Without a U, the gap in r²SCAN of a compound with moments on an open d shell can be several times too narrow."]}}